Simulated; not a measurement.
{"formula": "Y2RuPd3Si4", "space_group": "P-4m2", "property": "orbital make-up of the electronic states", "method": {"name": "r²SCAN, with Löwdin's projections of the states", "program": "our DFT code", "known_error": "In our tests on 61 crystals, our DFT code and VASP agreed within 0.05 eV on a centre and 1 point on a share nine times in ten, but another choice of orbitals often changes a share by 10 to 60% of itself, and typically moves a centre by 0.1 eV, or by 0.3 for an early metal's d and 0.7 for a metal's p."}, "notes": ["Our DFT code projects the states on free atoms' orbitals, made orthogonal by Löwdin's method, and our own script averages over energy, so counts and shares are approximate.", "A shell's centre is the mean energy of the middle 80% of its filled states, over all its element's atoms, and its marks are the means around their 10% and 90% points. Its count includes its share of the bonds, so a formally empty shell has one too.", "Energies are from the Fermi level, and states are counted down to −12 eV, or −17 for Y 4d and Si 3p. A shell may have gaps between its marks, so its centre is a mean and needn't be a level. Weight in a distant band can pull a mark far out, and the centre too.", "Densities of states are of both spins, and are converged to about 5%, except beside narrow peaks and in dips. Those at the Fermi level are averaged over about 0.1 eV, so beside a steep edge they take in its tail.", "The rest of the states lies in shells that aren't named, such as most elements' outer s, or in no orbital, as between the atoms. Most metals' empty p shells aren't projected on, so their neighbours' counts and shares take in part of that weight.", "The d shell of Y is wide enough to take in part of the neighbours' states, so its weight in the filled states and at the Fermi level can be too high."], "values": {"filled_shells": {"Y 4d": {"electrons_per_atom": 2.1, "centre_eV": -2.77, "lower_mark_eV": -7.9, "upper_mark_eV": -0.4}, "Ru 4d": {"electrons_per_atom": 7.5, "centre_eV": -2.7, "lower_mark_eV": -5.4, "upper_mark_eV": -1.0}, "Pd 4d": {"electrons_per_atom": 9.2, "centre_eV": -4.19, "lower_mark_eV": -6.0, "upper_mark_eV": -2.2}, "Si 3p": {"electrons_per_atom": 2.9, "centre_eV": -3.83, "lower_mark_eV": -6.7, "upper_mark_eV": -0.9}}, "states_at_the_fermi_level_per_eV_per_atom": 0.37, "mean_states_per_eV_per_atom_in_ranges_from_the_fermi_level": {"−1.5 to 0 eV": 0.48, "−0.3 to 0 eV": 0.35, "0 to 0.3 eV": 0.46, "0 to 1.5 eV": 0.4}, "shares_at_the_fermi_level_percent": {"Y 4d": 28, "Si 3p": 26, "Pd 4d": 21, "Ru 4d": 15, "the rest": 11}, "states_at_the_fermi_level_per_eV_per_atom_of_its_element": {"Y 4d": 0.52, "Ru 4d": 0.54, "Pd 4d": 0.26, "Si 3p": 0.24}}, "structure": {"cell": {"a": 4.091, "c": 9.99}, "sites": [["Y", "2g", 0, 0.5, 0.2495], ["Ru", "1a", 0, 0, 0], ["Pd", "1b", 0.5, 0.5, 0], ["Pd", "1c", 0.5, 0.5, 0.5], ["Pd", "1d", 0, 0, 0.5], ["Si", "2g", 0, 0.5, 0.6341], ["Si", "2g", 0, 0.5, 0.8709]], "relaxed_in": "r²SCAN", "starting_structure": "a calculated one, made by putting other elements into a structure from the Materials Project or the Crystallography Open Database and relaxing it with the learned potential PET-OMat"}, "ground_state": {"method": "r²SCAN", "program": "our DFT code", "energy_above_hull_meV_per_atom": 5, "magnetic_order": "none"}, "notes_on_the_results": {"notes": ["Within 1.5 eV of the Fermi level the density of states, per eV and atom and averaged over about 0.1 eV, is highest (0.68) at −0.40 eV. Within 1.5 eV of the Fermi level it is lowest (0.31) at the upper end of that range."]}, "run_times": {"this_property": ["Our DFT code, r²SCAN single point with density of states (10 atoms, 324 k-points, 1,792-point k-mesh for the density of states): 29 s on 16 vCPUs (AMD EPYC)."]}}